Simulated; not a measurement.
{"formula": "CuNiSe2", "space_group": "P-1", "property": "orbital make-up of the electronic states", "method": {"name": "r²SCAN, with Löwdin's projections of the states", "program": "our DFT code", "known_error": "In our tests on 61 crystals, our DFT code and VASP agreed within 0.05 eV on a centre and 1 point on a share nine times in ten, but another choice of orbitals often changes a share by 10 to 60% of itself, and typically moves a centre by 0.1 eV, or by 0.3 for an early metal's d and 0.7 for a metal's p."}, "notes": ["Our DFT code projects the states on free atoms' orbitals, made orthogonal by Löwdin's method, and our own script averages over energy, so counts and shares are approximate.", "A shell's centre is the mean energy of the middle 80% of its filled states, over all its element's atoms, and its marks are the means around their 10% and 90% points. Its count includes its share of the bonds, so a formally empty shell has one too.", "Energies are from the Fermi level, and states are counted down to −12 eV, or −17 for Se 4p. A shell may have gaps between its marks, so its centre is a mean and needn't be a level. Weight in a distant band can pull a mark far out, and the centre too.", "Densities of states are of both spins, and are converged to about 5%, except beside narrow peaks and in dips. Those at the Fermi level are averaged over about 0.1 eV, so beside a steep edge they take in its tail.", "The rest of the states lies in shells that aren't named, such as most elements' outer s, or in no orbital, as between the atoms. Most metals' empty p shells aren't projected on, so their neighbours' counts and shares take in part of that weight.", "These states are calculated without spin–orbit coupling, which would split Se 4p.", "The remaining notes are on the crystal's structure and ground state.", "Without a U, r²SCAN can turn an insulating sulfide or selenide with moments into a metal, as r²SCAN did GaV₄S₈ in our tests, though most such metals had no gap in HSE06 either."], "caution": "The crystal's structure or ground state is in some doubt; see the notes after the results.", "values": {"filled_shells": {"Cu 3d": {"electrons_per_atom": 9.7, "centre_eV": -2.83, "lower_mark_eV": -4.4, "upper_mark_eV": -1.6}, "Ni 3d": {"electrons_per_atom": 8.7, "centre_eV": -2.3, "lower_mark_eV": -4.3, "upper_mark_eV": -1.0}, "Se 4p": {"electrons_per_atom": 4.6, "centre_eV": -3.86, "lower_mark_eV": -6.1, "upper_mark_eV": -0.9}}, "states_at_the_fermi_level_per_eV_per_atom": 0.37, "mean_states_per_eV_per_atom_in_ranges_from_the_fermi_level": {"−1.5 to 0 eV": 0.71, "−0.3 to 0 eV": 0.46, "0 to 0.3 eV": 0.47, "0 to 1.5 eV": 0.46}, "shares_at_the_fermi_level_percent": {"Se 4p": 48, "Ni 3d": 33, "Cu 3d": 12, "the rest": 7}, "states_at_the_fermi_level_per_eV_per_atom_of_its_element": {"Cu 3d": 0.18, "Ni 3d": 0.49, "Se 4p": 0.36}}, "structure": {"cell": {"a": 3.974, "b": 6.114, "c": 6.201, "alpha": 102.29, "beta": 95.37, "gamma": 99.6}, "sites": [["Cu", "2i", 0.0029, 0.12, 0.203], ["Ni", "2i", 0.3307, 0.5304, 0.2342], ["Se", "2i", 0.1275, 0.2844, 0.8735], ["Se", "2i", 0.4317, 0.7419, 0.6079]], "relaxed_in": "r²SCAN", "starting_structure": "a calculated one from the Alexandria database"}, "ground_state": {"method": "r²SCAN", "program": "our DFT code", "energy_above_hull_meV_per_atom": 33, "magnetic_order": "antiferromagnetic"}, "notes_on_the_results": {"notes": ["Within 1.5 eV of the Fermi level the density of states, per eV and atom and averaged over about 0.1 eV, is highest (1.28) at the lower end of that range. Within 1.5 eV of the Fermi level it is lowest (0.22) at the upper end of that range.", "The remaining notes are on the crystal's structure and ground state.", "DFT often gives a metal weak moments that the real one lacks, so this one's may not be real."]}, "run_times": {"this_property": ["Our DFT code, r²SCAN single point with density of states (16 atoms, 6×6×6 k-mesh, 11×11×11 k-mesh for the density of states, spin-polarised): 4.2 min on 16 vCPUs (AMD EPYC)."]}}